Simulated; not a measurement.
{"formula": "Sr2SbI", "space_group": "R-3m", "property": "effective masses", "method": {"name": "r²SCAN+rVV10 without spin–orbit coupling or phonons, as the bare bands' conductivity masses, averaged over each edge's carriers at 300 K", "program": "The DFT code and BoltzTraP2 26.3.1", "known_error": "In our tests against HSE06 with spin–orbit coupling, r²SCAN's mean masses were 8% off for the electrons of 12 semiconductors and 13% off for the holes of nine, which were mostly too light."}, "notes": ["A carrier's mass is the harmonic mean over directions.", "The distance to the next band is the least at one k-point, among the states within 0.1 eV of the edge.", "Spin–orbit coupling on its heavy atoms can change the masses markedly.", "Spin–orbit coupling splits a degenerate valence top, and can make the holes' density-of-states mass lighter.", "Coordinates of k are in the reciprocal axes of the conventional cell.", "The remaining notes are on the crystal's structure and ground state.", "The gap in r²SCAN+rVV10 is typically 20 to 30% too narrow, by our tests.", "With spin–orbit coupling a gap in r²SCAN+rVV10 is usually too narrow, so it needn't be nearer the real one than the gap without."], "values": {"electron_mass_mₑ": 0.39, "electron_masses_by_direction_mₑ": {"in the ab plane": 0.39, "along c": 0.4}, "electron_density_of_states_mass_mₑ": 0.98, "effective_density_of_conduction_states_at_300_K_per_cm3": 2.4e+19, "conduction_bottom_at": "zone-boundary point k = (0, 0.5, 1)", "distance_to_the_next_conduction_band_eV": 1.32, "hole_mass_mₑ": 1.6, "hole_masses_by_direction_mₑ": {"in the ab plane": 1.4, "along c": 2.2}, "hole_density_of_states_mass_mₑ": 2.3, "effective_density_of_valence_states_at_300_K_per_cm3": 8.8e+19, "valence_top_at": "Γ", "distance_to_the_next_valence_band_eV": 0.0}, "structure": {"cell": {"a": 4.83, "c": 23.334}, "sites": [["Sr", "6c", 0, 0, 0.2624], ["Sb", "3a", 0, 0, 0], ["I", "3b", 0, 0, 0.5]], "relaxed_in": "r²SCAN+rVV10", "starting_structure": "a calculated one, made by putting other elements into a structure from the Materials Project or the Crystallography Open Database and relaxing it with the learned potential PET-OMat"}, "ground_state": {"method": "r²SCAN+rVV10", "program": "dft", "energy_above_hull_meV_per_atom": 9, "magnetic_order": "none"}, "notes_on_the_results": {"notes": ["Two bands meet at the valence top, to within 5 meV.", "The remaining notes are on the crystal's structure and ground state.", "The crystal lies 9 meV per atom above another structure of this formula, one from OQMD in space group C2/c."]}, "run_times": {"this_property": ["r²SCAN+rVV10 single point with band energies, 2 runs (4 atoms, 64 k-points): 10 s (bands at 48 k-points) and 36 s (bands at 242 k-points) on 4 vCPUs (Intel Xeon).", "r²SCAN+rVV10 single point with band energies, 4 runs (4 atoms, 64 k-points): from 4 s (bands at 320 k-points) to 13 s (bands at 258 k-points) on 16 vCPUs, summing to 36 s.", "BoltzTraP2, band interpolation and Boltzmann transport (4 atoms, 3 bands, 766 irreducible k-points): 27 s on 4 vCPUs (AMD EPYC).", "Together these used 14 vCPU-minutes."]}}